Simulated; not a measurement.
{"formula": "CaAgScS3", "space_group": "P2_1/m", "property": "refractive index and optical absorption", "method": {"name": "r²SCAN by independent particles, moved to HSE06's gap, without excitons, local fields, phonons or spin–orbit coupling", "program": "dft", "known_error": "In our tests on 54 crystals with direct gaps over 1.2 eV, it missed the refractive index measured below the gap by 3% on average, while Abbe numbers were about a quarter too high, and absorption near the edge was often only half the measured."}, "notes": ["The onsets share the error of HSE06's gap. In our tests on 80 compounds of Cu or Ag, HSE06 missed the measured gap by 0.35 eV on average, and was usually too narrow.", "Coordinates of k are in the reciprocal axes of the conventional cell.", "The remaining notes are on the crystal's structure and ground state.", "r²SCAN puts Cu's and Ag's filled d levels too high, so such a compound's gap is typically 0.6 to 1.1 eV too narrow, and can close."], "caution": "Some of these results are doubtful; see the notes after them.", "values": {"refractive_index_at_long_wavelengths": 2.58, "electronic_permittivity": 6.65, "refractive_index_at_589_nm": 2.8, "refractive_index_at_589_nm_by_polarisation": {"along c": 2.77, "along b": 2.78, "perpendicular to the bc plane": 2.84}, "birefringence_at_long_wavelengths": 0.035, "birefringence_at_589_nm": 0.073, "abbe_number": null, "onset_of_direct_absorption_at_1_per_μm_eV": 2.52, "onset_above_band_gap_eV": 0.96, "onset_of_direct_absorption_at_10_per_μm_eV": 3.2, "direct_absorption_at_589_nm_per_μm": 0.51, "efficiency_of_an_ideal_solar_cell_0.5_μm_thick_by_direct_absorption_percent": 13.1}, "structure": {"cell": {"a": 7.275, "b": 3.821, "c": 9.247, "beta": 106.5}, "sites": [["Ag", "2e", 0.112, 0.25, 0.0909], ["Ca", "2e", 0.26, 0.25, 0.7899], ["Sc", "2e", 0.6886, 0.25, 0.6536], ["S", "2e", 0.0659, 0.25, 0.3445], ["S", "2e", 0.567, 0.25, 0.3654], ["S", "2e", 0.6905, 0.25, 0.9583]], "relaxed_in": "r²SCAN", "starting_structure": "a calculated one from the Open Quantum Materials Database"}, "ground_state": {"method": "r²SCAN", "program": "dft", "energy_above_hull_meV_per_atom": 80, "magnetic_order": "none"}, "notes_on_the_results": {"notes": ["Every transition is moved up by 0.63 eV, which makes the least direct gap 1.67 eV, as in HSE06. The band gap in HSE06 is 1.55 eV, and without phonons nothing is absorbed between the two.", "The transition across r²SCAN's least direct gap, at a point near k = (0.01, 0, 0.25), is weak: its Kane energy 2|p|²/m is 0.05 eV, as a mean over polarisations. The first transition at that point whose mean Kane energy is 1 eV or more lies 1.26 eV higher.", "Direct absorption that is under 1 per μm, but can still matter in a thick piece, begins at the least direct gap of 1.67 eV.", "Some polarisation reaches 1 per μm at 1.83 eV, and at 2.78 eV all of them do, a spread of 0.95 eV. The first polarisation lies along b and the last at 12° from c, 90° apart. In between, the strongest absorption falls back to 0.91 per μm, at 2.41 eV.", "Up to 9 eV, the mean ε₂, smoothed by 0.1 eV, has peaks of 8.5 at 3.9 eV and 7.7 at 5.8 eV.", "Light of 589 nm lies above the direct gap, so the index there is the real part of a complex one, which we haven't tested and which can change fast with the wavelength. The mean index rises by 0.2322 from 656 to 486 nm, for an Abbe number of 7.7, which doesn't count, since the crystal absorbs at or near those wavelengths.", "Sunlight (AM1.5G) offers 27.1 mA/cm² above the band gap of 1.55 eV, of which a film 500 nm thick on a mirror, with no reflection at its front, absorbs 11.5 by direct transitions. With only the radiative loss of a perfect absorber with that gap, a film's efficiency would be 13.1%."]}, "run_times": {"this_property": ["HSE06 single point with band energies (12 atoms, 70 k-points, bands at 3 k-points): 23 s on 16 vCPUs (AMD EPYC).", "r²SCAN single point with independent-particle optics (12 atoms, 140 k-points, 70-point k-mesh for the optics, 126 bands, k·p interpolation between the k-points): 79 s on 4 vCPUs (AMD EPYC).", "r²SCAN single point with independent-particle optics (12 atoms, 140 k-points, 1 k-point for the optics, 38 empty bands): 32 s on 4 vCPUs (AMD EPYC).", "Together these used 14 vCPU-minutes."]}}